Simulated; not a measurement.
{"formula": "MgAg6Al", "space_group": "P-6m2", "property": "Bader charges", "method": {"name": "r²SCAN, with Bader's analysis of the density", "program": "our DFT code", "known_error": "In our tests on over 100 crystals, our DFT code's and VASP's mean charges of an element differed by 0.01 e in the median, and by about 0.3 e at most, in perchlorates, where our DFT code's match a calculation with all the electrons."}, "notes": ["A Bader charge is not an oxidation state: in a salt it's usually smaller, and in an alloy it also counts how the atoms share the space.", "Our own script averages the atoms' charges, and gives any maximum of the density on a bond between two like atoms of a non-metal or metalloid to those atoms.", "Electrons between the atoms, as in an electride, count as an atom's unless the density has a maximum there."], "values": {"mean_charges_e": {"Mg": 1.57, "Ag": -0.43, "Al": 1.01}, "mean_basin_volumes_Å3": {"Mg": 6.1, "Ag": 19.6, "Al": 12.1}}, "structure": {"cell": {"a": 5.759, "c": 4.728}, "sites": [["Mg", "1a", 0, 0, 0], ["Ag", "3j", 0.498, 0.502, 0], ["Ag", "3k", 0.8332, 0.1668, 0.5], ["Al", "1d", "1/3", "2/3", 0.5]], "relaxed_in": "r²SCAN", "starting_structure": "a calculated one from the Open Quantum Materials Database"}, "ground_state": {"method": "r²SCAN", "program": "our DFT code", "energy_above_hull_meV_per_atom": 21, "magnetic_order": "none"}, "run_times": {"this_property": ["Our DFT code, r²SCAN single point with Bader charges (8 atoms, 891 k-points): 25 s on 4 vCPUs (AMD EPYC)."]}}